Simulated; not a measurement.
{"formula": "NiPtZnIn", "space_group": "F-43m", "property": "orbital make-up of the electronic states", "method": {"name": "r²SCAN, with Löwdin's projections of the states", "program": "our DFT code", "known_error": "In our tests on 61 crystals, our DFT code and VASP agreed within 0.05 eV on a centre and 1 point on a share nine times in ten, but another choice of orbitals often changes a share by 10 to 60% of itself, and typically moves a centre by 0.1 eV, or by 0.3 for an early metal's d and 0.7 for a metal's p."}, "notes": ["Our DFT code projects the states on free atoms' orbitals, made orthogonal by Löwdin's method, and our own script averages over energy, so counts and shares are approximate.", "A shell's centre is the mean energy of the middle 80% of its filled states, over all its element's atoms, and its marks are the means around their 10% and 90% points. Its count includes its share of the bonds, so a formally empty shell has one too.", "In our tests against measurement (in arXiv:1505.05245 and arXiv:2007.11150), r²SCAN put the d states of Zn and Cd 1.6 to 3.2 eV too high.", "Energies are from the Fermi level, and states are counted down to −12 eV, or −17 for Zn 3d, In 5s and In 5p. A shell may have gaps between its marks, so its centre is a mean and needn't be a level. Weight in a distant band can pull a mark far out, and the centre too.", "Densities of states are of both spins, and are converged to about 5%, except beside narrow peaks and in dips. Those at the Fermi level are averaged over about 0.1 eV, so beside a steep edge they take in its tail.", "The rest of the states lies in shells that aren't named, such as most elements' outer s, or in no orbital, as between the atoms. Most metals' empty p shells aren't projected on, so their neighbours' counts and shares take in part of that weight.", "These states are calculated without spin–orbit coupling, which would split In 5p and Pt 5d."], "structure": {"cell": {"a": 6.195}, "sites": [["Ni", "4a", 0, 0, 0], ["Pt", "4b", 0.5, 0.5, 0.5], ["Zn", "4c", 0.25, 0.25, 0.25], ["In", "4d", 0.75, 0.75, 0.75]], "relaxed_in": "r²SCAN", "starting_structure": "a calculated one from the Open Quantum Materials Database"}, "values": {"filled_shells": {"Ni 3d": {"electrons_per_atom": 9.0, "centre_eV": -1.51, "lower_mark_eV": -2.8, "upper_mark_eV": -0.7}, "Pt 5d": {"electrons_per_atom": 9.2, "centre_eV": -3.75, "lower_mark_eV": -5.7, "upper_mark_eV": -1.9}, "Zn 3d": {"electrons_per_atom": 10.0, "centre_eV": -7.58, "lower_mark_eV": -7.8, "upper_mark_eV": -6.9}, "In 5s": {"electrons_per_atom": 1.3, "centre_eV": -7.02, "lower_mark_eV": -9.5, "upper_mark_eV": -2.7}, "In 5p": {"electrons_per_atom": 2.7, "centre_eV": -4.22, "lower_mark_eV": -7.9, "upper_mark_eV": -1.0}}, "states_at_the_fermi_level_per_eV_per_atom": 0.46, "mean_states_per_eV_per_atom_in_ranges_from_the_fermi_level": {"−1.5 to 0 eV": 1.22, "−0.3 to 0 eV": 0.56, "0 to 0.3 eV": 0.4, "0 to 1.5 eV": 0.3}, "shares_at_the_fermi_level_percent": {"Ni 3d": 42, "In 5p": 21, "Pt 5d": 16, "In 5s": 3, "the rest": 17}, "states_at_the_fermi_level_per_eV_per_atom_of_its_element": {"Ni 3d": 0.78, "Pt 5d": 0.3, "Zn 3d": 0.009, "In 5s": 0.064, "In 5p": 0.39}}, "ground_state": {"method": "r²SCAN", "program": "our DFT code", "energy_above_hull_meV_per_atom": 125, "magnetic_order": "none"}, "notes_on_the_results": {"notes": ["Within 1.5 eV of the Fermi level the density of states, per eV and atom and averaged over about 0.1 eV, is highest (4.91) at −1.40 eV. It stays above half of that from −1.48 to −1.27 eV. Within 1.5 eV of the Fermi level it is lowest (0.22) at the upper end of that range."]}, "run_times": {"this_property": ["Our DFT code, r²SCAN single point with density of states (4 atoms, 10×10×10 k-mesh, 18×18×18 k-mesh for the density of states): 15 s on 4 vCPUs (AMD EPYC)."]}}